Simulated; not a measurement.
{"formula": "AlVO4", "space_group": "P6_3mc", "property": "elastic stiffness", "method": {"name": "r²SCAN, from the stresses under small strains with the atoms relaxed, at 0 K", "program": "dft", "known_error": "In our tests of r²SCAN on semiconductors and insulators without moments, the bulk modulus was typically 6% from the measured one (167 crystals), and the shear modulus 4%, mostly too high (57)."}, "notes": ["The remaining notes are on the crystal's structure and ground state.", "In our tests on thirteen oxides of pentavalent V, the gap in r²SCAN was from 13% narrower than the measured one to 30% wider, and more often wider."], "caution": "Some of these results are doubtful; see the notes after them.", "values": {"bulk_modulus_GPa": null, "shear_modulus_GPa": null, "young_modulus_GPa": null, "poisson_ratio": null, "elastically_stable": null, "elastic_constants_GPa": null, "density_g_per_cm3": 1.88}, "structure": {"cell": {"a": 5.624, "c": 9.169}, "sites": [["Al", "2b", "1/3", "2/3", 0], ["V", "2b", "1/3", "2/3", 0.3754], ["O", "2b", "1/3", "2/3", 0.1903], ["O", "6c", 0.4977, 0.5023, 0.4369]], "relaxed_in": "r²SCAN", "starting_structure": "a calculated one from the Open Quantum Materials Database"}, "ground_state": {"method": "r²SCAN", "program": "dft", "energy_above_hull_meV_per_atom": 39, "magnetic_order": "none"}, "notes_on_the_results": {"notes": ["A strain of about 1% moves atoms by up to 0.28 Å, too far for the stresses to be taken as linear in it, so there are no reliable elastic constants. The crystal is very soft along that motion, or unstable. Atoms of the site O2, counting that element's sites in the structure's order, move furthest, one of them roughly along [1−11], under the strain ε₁ = −0.3%, ε₂ = −0.8%, ε₄ = −0.8%, ε₅ = +1.3%, ε₆ = −0.9% (x along a and y in the plane of a and b).", "A linear fit to the stresses all the same gives, in GPa, C₁₁ = 101, C₁₂ = 42.0, C₁₃ = 63.3, C₃₃ = 148, C₄₄ = 21.8 (atoms relaxed under strains of about 1%, x along a and y in the plane of a and b). Hill's mean of those gives a bulk modulus of 73.6 GPa and a shear modulus of 26.2 GPa. These numbers may be far off, and don't count as results.", "The remaining notes are on the crystal's structure and ground state.", "The crystal lies 39 meV per atom above another structure of this formula, one from the Materials Project in space group P-1."]}, "run_times": {"this_property": ["r²SCAN relaxation in a fixed cell for the elastic constants, 2 runs (12 atoms, 100 k-points, 5 steps): 23 to 25 s each on 4 vCPUs (AMD EPYC).", "r²SCAN relaxation in a fixed cell for the elastic constants, 2 runs (12 atoms, 100 k-points): 13 s (5 steps) and 26 s (9 steps) on 16 vCPUs (AMD EPYC).", "Together these used 14 vCPU-minutes."]}}